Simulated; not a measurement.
{"subject": "Diffusion of one Ru adatom on one layer of pseudomorphic Co on Ru(0001)", "series": ["Adatoms on one layer of pseudomorphic Co on Ru(0001), in which the adatom changes", "Ru adatoms on Ru(0001), with a pseudomorphic cap beneath them, in which the cap changes"], "substrate": "The cell has Co₁₆Ru₄₈ and one adatom, in 10.76 × 10.76 Å at 60°, and is 21.9 Å high. It was cut from the hcp crystal (a = 2.691 Å in PBEsol, and r²SCAN+rVV10's c/a of 1.577), with close-packed rows along x, and its lowest 32 atoms are held. The added element's arrangement is a chosen model, begun on the sites that continue the metal's own stacking, and wasn't compared with others, such as mixed, clustered or misfitted ones. In PBEsol the slab's moments of over 0.3 μB are all parallel. The clean slab was relaxed in each semilocal method, also from one random shake, which found nothing lower by over 0.02 eV. No other reconstruction was tried, whatever the real face does.", "method": {"PBEsol": "Plane-wave PAW in the DFT code, with a cutoff of 420 eV (the middle of a smooth one), 3 × 3 k-points centred on Γ, Gaussian smearing of 0.15 eV extrapolated to zero, and a dipole correction. Spin is collinear, with a free moment. Each site and saddle is converged to 0.03 eV/Å on DFT's own forces, and each saddle's DFT curvature along its path is negative or nearly zero, unless a doubt says otherwise. Forces had an SCF tolerance of 1e-6 eV an atom, which is looser than the default. Each energy had the default, and the program's search for lower electronic states. In a magnetic slab that search keeps the order of the slab's moments.", "r²SCAN+rVV10": "Converged in the same way at its own lattice constant (+0.2%), with a cutoff of 510 eV. PBEsol's points didn't give its barriers, so it had a search of its own, from those paths.", "RPBE": "Converged in the same way at its own lattice constant (+1.6%), with a cutoff of 420 eV. PBEsol's points didn't give its barriers, so it had a search of its own, from those paths.", "search": "The learned potential PET-OMat-S v1.0.0, corrected to this case's 29 PBEsol points, proposed the structures. From 6 unlike places it found 2 sites and traced 2 paths between sites, and 1 exchange with one surface atom, of which DFT followed the lowest if it came within about 0.6 eV of the hops. Every energy here is DFT's, but which sites a saddle joins, and the stability of each point in other directions, rest on that corrected potential.", "left_out": "The energies have no zero-point or thermal part, and no spin–orbit coupling. The cell is neutral, and the surface has no defects but those named."}, "known_errors": ["No measurement on a strained, capped, alloyed or partly covered metal was compared. Against 87 measured barriers on flat faces, mostly of metals, r²SCAN+rVV10's median error is 26% (0.08 eV), more often too high than too low, which misses our mark of 20%. Between cases that share an adatom or a substrate and differ by over 0.1 eV, it has the right order in 169 of 186 pairs, with a mean error of 47% of the mean difference. The measurements have errors too, and those of different laboratories sometimes differ severalfold. On the 67 that all three have, the median errors are 25% in r²SCAN+rVV10, 26% in PBEsol and 19% in RPBE.", "Against 26 measured adsorption energies of metal atoms, nearly all on metals, r²SCAN+rVV10's median error is 26% (0.53 eV; always guessing the measured median gives 15%), and it binds too strongly in 21. That misses our mark of 10%.", "A harder search from other starts, begun on another potential, was made for 24 random cases of this sort. It changed none of 31 barriers by over 0.03 eV, and 2 more had a value in only one of the searches. Rearranged structures are only met by chance, and it met one over 0.1 eV below the usual search's lowest in 1 of those cases. In one its lowest site was 1.6 eV (20%) higher.", "In 15 random cases on flat metals, two more layers with a finer k-mesh and more vacuum changed barriers by a mean of 0.01 eV (2% of their mean size) and at most 0.03 eV, and adsorption energies by a mean of 0.04 eV (1% or less of their mean size) and at most 0.14 eV. In 1 case the larger cell gave no barrier. In one more the two cells' lowest sites were unlike structures, 2.8 eV apart.", "In 11 random cases on flat metals, a wider cell changed barriers by a mean of 0.01 eV (3% of their mean size) and at most 0.07 eV, and adsorption energies by a mean of 0.04 eV (1% of their mean size) and at most 0.11 eV. In one more the two cells' lowest sites were unlike structures, 1.1 eV apart."], "meanings": "An adsorption energy is from the clean slab and the free atom, and is negative where the atom binds. A barrier for hopping is the highest saddle on the lowest route that was found from the adatom's lowest site to a copy of it, less that site's energy. A structure counts as rearranged, and not as a site, if an atom of the slab has left its place, or if the adatom lies over 2 Å below where it would touch the slab from above (by covalent radii). In an exchange the adatom takes a surface atom's place, and that atom becomes the adatom. Its barrier also counts from the lowest site.", "doubts": ["Some of these results are doubtful; see the notes after them."], "energies_eV": {"barrier for hopping, in the easiest direction": {"PBEsol": 0.525, "r²SCAN+rVV10": 0.439, "RPBE": 0.109}, "barrier for exchange with a surface atom": {"r²SCAN+rVV10": 0.654, "RPBE": 0.359}, "adsorption energy": {"PBEsol": -6.259, "r²SCAN+rVV10": -5.382, "RPBE": -4.436}, "adsorption energy in the rearranged structure": {"PBEsol": -6.744}}, "not_found": ["PBEsol has no barrier for exchange with a surface atom, as it didn't converge on a saddle at the top of the path."], "agreement_between_methods": ["The barrier for hopping spans 0.416 eV among these 3 methods, or 116% of their mean size.", "The adsorption energy spans 1.823 eV among these 3 methods, or 34% of their mean size.", "Of the easiest hop and exchange, the easiest hop is lower in r²SCAN+rVV10 and RPBE.", "They agree on the sign of each energy that more than one of them gives."], "rates_per_second": {"about": "At 25, 100, 250 and 400 °C, for crossing one copy of that saddle from the site that its barrier counts from, by transition-state theory with no tunnelling or recrossing. Every method takes PBEsol's prefactors, which treat the adatom alone, on a held slab, as a quantum harmonic oscillator. The prefactors haven't been checked against measurements, and an error of 0.1 eV in a barrier changes a rate 49-fold at 25 °C and 5.6-fold at 400 °C.", "hopping, in the easiest direction": {"prefactor": "6.3e12, 6.2e12, 6.1e12, 6.1e12 (from vibrations of 4.0, 5.0 and 5.0 THz at the site, and 3.9 and 4.2 THz across the saddle)", "note": "The barrier is under 3 kT from 250 °C in RPBE. The motion is then no longer by separate hops, and the rate is only a scale.", "PBEsol": "8.4e3, 5.0e5, 5.4e7, 7.1e8", "r²SCAN+rVV10": "2.4e5, 7.3e6, 3.6e8, 3.1e9", "RPBE": "9.0e10, 2.1e11, 5.5e11, 9.3e11", "fastest_over_slowest": "1.1e7, 4.2e5, 1.0e4, 1.3e3"}, "exchange with a surface atom": {"prefactor": "6.3e12, 6.2e12, 6.1e12, 6.1e12 (assumed to be that for hopping in the easiest direction, so these rates may be tenfold off or more)", "r²SCAN+rVV10": "5.5e1, 9.1e3, 3.1e6, 7.7e7", "RPBE": "5.4e6, 8.8e7, 2.1e9, 1.3e10", "fastest_over_slowest": "9.7e4, 9.6e3, 6.9e2, 1.6e2"}}, "routes_in_PBEsol": {"barrier for hopping, in the easiest direction": "Routes of this height span the whole plane. On the corrected potential one of them has 2 moves, of 1.6 and 1.6 Å, and advances by (-1.4, 2.3) Å."}, "sites_and_saddles_in_PBEsol": {"lowest site": {"place": "an hcp hollow (above an atom of the second layer)", "nearest_neighbours_A": "3 Co at 2.21, 1 Ru at 2.67", "height_over_the_clean_slab's_outermost_atom_A": 0.78, "most_displaced_atom_of_the_slab": "Co, by 0.53 Å", "adatom's_Bader_charge_e": -0.14, "adatom's_Hirshfeld_moment_muB_along_the_top_layer's": 0.48, "change_in_the_work_function_eV": 0.09, "atoms_around_the_adatom_A": "Ru 0.00 0.00 0.00; Co 0.00 2.08 -0.75; Co -1.80 -1.04 -0.75; Co 1.80 -1.04 -0.75; Ru 0.00 0.00 -2.67; Co 0.00 -3.09 -0.75; Co -2.68 1.55 -0.75; Co 2.68 1.55 -0.75; Ru 1.35 -2.35 -2.74; Ru -1.35 -2.35 -2.74; Ru 2.71 0.01 -2.74; Ru -1.36 2.34 -2.74; Ru 1.36 2.34 -2.74; Ru -2.71 0.01 -2.74"}, "saddle of the hop": {"energy_over_the_lowest_site_eV": 0.525, "place": "0.3 Å from an fcc hollow (above no atom of the second layer)", "nearest_neighbours_A": "2 Co at 2.22, 1 Co at 2.37", "height_over_the_clean_slab's_outermost_atom_A": 1.39, "most_displaced_atom_of_the_slab": "Co, by 0.32 Å", "adatom's_Bader_charge_e": -0.16, "adatom's_Hirshfeld_moment_muB_along_the_top_layer's": 1.37, "change_in_the_work_function_eV": -0.12, "adatom's_rough_share_of_the_motion_along_the_path": 0.6, "atoms_around_the_adatom_A": "Ru 0.00 0.00 0.00; Co -1.33 1.15 -1.37; Co 0.34 -1.72 -1.37; Co 1.70 0.98 -1.34; Co -2.38 -1.38 -1.34; Co 0.22 3.23 -1.37; Co 2.91 -1.43 -1.37; Ru -1.10 -0.64 -3.31; Ru 0.22 1.68 -3.33; Ru 1.57 -0.65 -3.33; Co -3.82 0.93 -1.39; Co -1.11 -3.78 -1.39"}, "end of the exchange": {"nearest_neighbours_A": "1 Co at 2.39, 2 Ru at 2.56, 1 Ru at 2.60, 2 Co at 2.62, 2 Co at 2.72", "height_over_the_clean_slab's_outermost_atom_A": 0.1, "most_displaced_atom_of_the_slab": "Co, by 2.40 Å, with its neighbours 2 Co at 2.20, 1 Ru at 2.39 Å", "place": "in the place of the atom that it pushed out", "adatom's_Bader_charge_e": -0.2, "adatom's_Hirshfeld_moment_muB_along_the_top_layer's": 0.29, "change_in_the_work_function_eV": -0.14, "atoms_around_the_adatom_A": "Ru 0.00 0.00 0.00; Co -1.67 0.96 1.42; Ru -0.06 -1.54 -2.05; Ru 1.30 0.82 -2.05; Ru -1.41 0.82 -2.02; Co 2.62 0.03 -0.09; Co 1.28 -2.28 -0.09; Co -1.42 -2.32 -0.08; Co 1.30 2.38 -0.08; Co -1.37 2.56 -0.07; Co -2.90 -0.09 -0.07; Ru 2.63 -1.52 -2.05; Ru -2.75 -1.54 -2.06; Ru -0.04 3.15 -2.06; Ru -0.06 0.03 -4.14"}, "other site 1": {"energy_over_the_lowest_site_eV": 0.481, "place": "an fcc hollow (above no atom of the second layer)", "nearest_neighbours_A": "3 Co at 2.21", "height_over_the_clean_slab's_outermost_atom_A": 1.12, "most_displaced_atom_of_the_slab": "Co, by 0.37 Å", "adatom's_Bader_charge_e": -0.09, "adatom's_Hirshfeld_moment_muB_along_the_top_layer's": 0.82, "change_in_the_work_function_eV": -0.04, "atoms_around_the_adatom_A": "Ru 0.00 0.00 0.00; Co 1.66 0.96 -1.09; Co 0.00 -1.92 -1.09; Co -1.66 0.96 -1.09; Co -2.68 -1.55 -1.08; Co 2.69 -1.55 -1.08; Co 0.00 3.10 -1.08; Ru 1.34 -0.77 -3.02; Ru -1.34 -0.77 -3.02; Ru 0.00 1.55 -3.02"}}, "in_the_other_searches": {"r²SCAN+rVV10": {"lowest site": {"place": "an hcp hollow (above an atom of the second layer)", "nearest_neighbours_A": "3 Co at 2.30, 1 Ru at 2.87", "size_of_the_adatom's_moment_muB": 1.68}, "saddle of the easiest hop": {"place": "0.4 Å from a bridge", "nearest_neighbours_A": "2 Co at 2.29, 1 Co at 2.53", "size_of_the_adatom's_moment_muB": 2.3}}, "RPBE": {"lowest site": {"place": "an hcp hollow (above an atom of the second layer)", "nearest_neighbours_A": "3 Co at 2.28, 1 Ru at 2.86", "size_of_the_adatom's_moment_muB": 1.12}, "saddle of the easiest hop": {"place": "0.3 Å from an fcc hollow (above no atom of the second layer)", "nearest_neighbours_A": "2 Co at 2.34, 1 Co at 2.45", "size_of_the_adatom's_moment_muB": 2.04}}}, "clean_surface": {"work_function_eV": {"PBEsol": 4.76, "r²SCAN+rVV10": 4.57, "RPBE": 4.39}, "top_layer's_d_band_centre_from_the_Fermi_level_eV": {"PBEsol": {"Co": -1.24}}, "largest_Hirshfeld_moment_of_an_atom_muB": {"PBEsol": 1.61, "r²SCAN+rVV10": 1.91, "RPBE": 1.73}}, "free_atom": {"moment_muB": {"PBEsol": 4.0, "r²SCAN+rVV10": 4.0, "RPBE": 4.0}}, "notes_on_the_results": {"doubts": ["r²SCAN+rVV10 converged on a lower minimum than the one given, which the search's last paths don't include, so it may have missed a lower site.", "The search met a structure in which the atom has gone beneath the surface, or displaced or reacted with its atoms, and which is 0.48 eV lower in PBEsol, 0.28 eV lower in r²SCAN+rVV10 and 0.66 eV lower in RPBE. So any barriers are those of a metastable adatom, and the barrier to that structure, which isn't given in PBEsol, may be lower.", "The separate search in RPBE gave a lower barrier for hopping in the easiest direction. Its saddle isn't quite PBEsol's, so the difference may be a missed path's, and not the functional's.", "At the lowest site the atom lies at least partly within the top layer, so it is no ordinary adatom, and a hop's barrier includes its climb out.", "For the saddle of the hop and end of the exchange, the program warned in r²SCAN+rVV10 that it couldn't confirm the electronic state as the lowest.", "For the saddle of the hop, the program warned in RPBE that it couldn't confirm the electronic state as the lowest.", "The methods give the adatom unlike spins at its lowest site, with 0.5 μB in PBEsol, 1.7 μB in r²SCAN+rVV10 and 1.1 μB in RPBE."]}, "run_times": ["r²SCAN+rVV10 relaxation of a bulk metal in the DFT code (2 atoms): 12 s on 8 vCPUs (AMD EPYC).", "r²SCAN+rVV10 relaxation of a clean slab (64 atoms): 1,597 s on 16 vCPUs (AMD EPYC).", "PBEsol relaxation of a bulk metal in the DFT code (2 atoms): 8 s on 8 vCPUs (AMD EPYC).", "PBEsol relaxation of a clean slab, 2 runs (64 atoms): 40 to 180 s each on 16 vCPUs (AMD EPYC).", "search for sites and paths on the learned potential PET-OMat-S v1.0.0 (65 atoms): 93 s on 8 vCPUs (Intel Xeon).", "PBEsol single points that steer the search in the DFT code, 6 runs (65 atoms): 115 to 311 s each on 16 vCPUs (AMD EPYC).", "search for sites and paths on the learned potential PET-OMat-S v1.0.0, corrected to the DFT points so far, 23 runs (65 atoms): 113 to 533 s each on 8 vCPUs (AMD EPYC, Intel Xeon).", "PBEsol points that settle a minimum, and its search for lower states, in the DFT code, 3 runs (65 atoms): 217 to 269 s each on 16 vCPUs (AMD EPYC).", "PBEsol points that settle a saddle, and its search for lower states, in the DFT code, 3 runs (65 atoms): 283 to 330 s each on 16 vCPUs (AMD EPYC).", "PBEsol single point of a clean slab, with the search for lower states, in the DFT code (64 atoms): 219 s on 16 vCPUs (AMD EPYC).", "PBEsol states of a free atom in the DFT code (1 atoms): 14 s on 8 vCPUs (AMD EPYC).", "PBEsol single points for the adatom's vibrations in the DFT code, 2 runs (65 atoms): 255 to 305 s each on 16 vCPUs (AMD EPYC).", "r²SCAN+rVV10 single point of a clean slab, with the search for lower states, in the DFT code (64 atoms): 666 s on 16 vCPUs (AMD EPYC).", "r²SCAN+rVV10 states of a free atom in the DFT code (1 atoms): 43 s on 8 vCPUs (AMD EPYC).", "r²SCAN+rVV10 points that settle a minimum, and its search for lower states, in the DFT code, 6 runs (65 atoms): 1,092 to 2,304 s each on 16 vCPUs (AMD EPYC).", "r²SCAN+rVV10 points that settle a saddle, and its search for lower states, in the DFT code, 6 runs (65 atoms): 995 to 3,032 s each on 16 vCPUs (AMD EPYC).", "r²SCAN+rVV10 single points that steer the search in the DFT code, 10 runs (65 atoms): 292 to 1,318 s each on 16 vCPUs (AMD EPYC).", "RPBE relaxation of a bulk metal in the DFT code (2 atoms): 8 s on 8 vCPUs (AMD EPYC).", "RPBE relaxation of a clean slab, 2 runs (64 atoms): 50 to 168 s each on 16 vCPUs (AMD EPYC).", "RPBE single point of a clean slab, with the search for lower states, in the DFT code (64 atoms): 189 s on 16 vCPUs (AMD EPYC).", "RPBE states of a free atom in the DFT code (1 atoms): 16 s on 8 vCPUs (AMD EPYC).", "RPBE points that settle a minimum, and its search for lower states, in the DFT code, 4 runs (65 atoms): 260 to 590 s each on 16 vCPUs (AMD EPYC).", "RPBE points that settle a saddle, and its search for lower states, in the DFT code, 4 runs (65 atoms): 251 to 409 s each on 16 vCPUs (AMD EPYC).", "RPBE single points that steer the search in the DFT code, 5 runs (65 atoms): 185 to 248 s each on 16 vCPUs (AMD EPYC)."]}